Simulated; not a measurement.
{"material": "LaIrIn5", "space_group": "P4/mmm (123)", "method": "Plane-wave PAW DFT in our DFT code, on a perfect, fully ordered crystal, which may really be disordered, or stable only at another pressure or temperature. The main method, r²SCAN, relaxed it at 0 K within its space group, and searched its primitive cell for a lower electronic or magnetic state. Its Fermi surface is in r²SCAN, PBEsol, LAK (the meta-GGA of Lebeda, Aschebrock and Kümmel), HSE06 and r²SCAN with spin–orbit coupling, all from that structure and any moments, with no further search. Spin–orbit coupling is left out unless it's named. The interpolated bands were cut into sheets at a row of energies, for a thermal mean at 295 K, and Chambers's formula was summed over the electrons' semiclassical orbits on them, without magnetic breakdown. Except in any section on phonons, the scattering isn't calculated. Every state is assumed to have either the same mean free path λ or the same relaxation time, whose size then cancels from the weak-field Hall coefficient.", "definitions": "The Hall tensor R is that of E = (R B) × J, and is negative for electrons. Its mean is a third of its trace. The Hall density is 1/|eR|, from that mean, and counts the carriers only for a single round pocket. ρλ is the resistivity times an equal path, and its mean is that of the mean conductivity. The Hall mobility is the size of the mean R over the mean resistivity, so in an anisotropic metal it mixes directions. It's left out where the anisotropy is extreme, or puts it above the mobility for every choice of axes. The ballistic conductance is per area of the named plane. x lies along a, y in the plane of a and b, and z at right angles to both.", "tests": "Our tests, as shares of a Hall tensor's largest component (or of 0.5e-10 m³/C, if that is more), for assumed scattering: in the main method, finer meshes and sheets moved about 4,000 metals' tensors at 0 K by a median 0.3%, about one in 100 by over 10%, and the worst by 56%. Our own sum over the triangles stands in for the orbits where the usual sheets failed, where ρλ differs over tenfold between directions, or where the tensors at 0 and 295 K lie very far apart. In PBEsol, VASP with BoltzTraP2 repeated 131 cells of up to 8 atoms within a median 2.5% for equal paths and 5% for equal times, though a tenth were over about 20% off, and the worst 73%. The finer settings moved the mean transverse magnetoresistance at 100 T nm by a median 0.3% of itself and up to 20%, where it's over 0.001%. HSE06's k-mesh is twice as coarse as the others', and neither it nor the phonons' meshes were tested.", "lab_check": "Our Hall coefficients missed their lab check, which was fixed beforehand for equal paths. In 15 nonmagnetic compounds at room temperature, two of them silicides and none an aluminide, the main method's differed from the measured ones by a median 59%, with one sign wrong, and 5 of 14 elements' signs were wrong too. For equal times the compounds' differed by 57%, with no sign wrong. With the phonons' own scattering they differed by 39%, with no sign wrong, in the 14 that gave a value. Most of the measurements are of films or were read off figures, and three doubtful ones were left out. Other studies of three of our worst misses, which we looked for only afterwards, differ from those used by up to tenfold and lie nearer to ours, so these figures may overstate our errors up to twofold.", "doubts": ["Some of these results are doubtful; see the notes after them."], "with_the_phonons'_scattering": "Its phonons weren't calculated, so its stability is unchecked too.", "Hall_coefficient_at_295_K_for_assumed_scattering_1e-10_m3_C": {"r²SCAN": {"equal_mean_free_paths": {"field along a": 1.0, "field along c": -5.29, "mean": -1.09}, "equal_relaxation_times": {"field along a": 0.652, "field along c": -4.55, "mean": -1.08}}, "PBEsol": {"equal_mean_free_paths": {"field along a": 1.28, "field along c": -4.96, "mean": -0.798}, "equal_relaxation_times": {"field along a": 0.831, "field along c": -4.23, "mean": -0.857}}, "LAK": {"equal_mean_free_paths": {"field along a": 1.04, "field along c": -5.62, "mean": -1.18}, "equal_relaxation_times": {"field along a": 0.41, "field along c": -4.5, "mean": -1.23}}, "HSE06": {"equal_mean_free_paths": {"field along a": 1.33, "field along c": -5.51, "mean": -0.949}, "equal_relaxation_times": {"field along a": 1.18, "field along c": -4.36, "mean": -0.667}}, "r²SCAN with spin–orbit coupling": {"equal_mean_free_paths": {"field along a": 1.59, "field along c": -5.43, "mean": -0.75}, "equal_relaxation_times": {"field along a": 0.604, "field along c": -4.77, "mean": -1.19}}}, "its_mean_for_equal_paths": {"sign": "All 5 methods with a value have it negative, though they share that assumption.", "range_across_methods_1e-10_m3_C": 0.43, "as_percent_of_their_mean_size": 45.0}, "from_that_mean": {"r²SCAN": {"sign": "as of electrons", "Hall_density_1e22_per_cm3": 5.7, "Hall_density_per_atom": 1.38, "Hall_mobility_for_each_nm_of_path_cm2_V_s": 0.608}, "PBEsol": {"sign": "as of electrons", "Hall_density_1e22_per_cm3": 7.82, "Hall_density_per_atom": 1.89, "Hall_mobility_for_each_nm_of_path_cm2_V_s": 0.454}, "LAK": {"sign": "as of electrons", "Hall_density_1e22_per_cm3": 5.3, "Hall_density_per_atom": 1.28, "Hall_mobility_for_each_nm_of_path_cm2_V_s": 0.622}, "HSE06": {"sign": "as of electrons", "Hall_density_1e22_per_cm3": 6.58, "Hall_density_per_atom": 1.59, "Hall_mobility_for_each_nm_of_path_cm2_V_s": 0.494}, "r²SCAN with spin–orbit coupling": {"sign": "as of electrons", "Hall_density_1e22_per_cm3": 8.32, "Hall_density_per_atom": 2.02, "Hall_mobility_for_each_nm_of_path_cm2_V_s": 0.396}}, "by_band_in_r²SCAN_for_equal_paths": {"about": "The bands near the Fermi level, upwards in energy, but for those with next to no part. Two that a screw axis sticks together on a face of the zone count as one.", "bands": [{"percent_of_the_conductivity": 31.8, "part_of_the_mean_Hall_coefficient_1e-10_m3_C": 4.78}, {"percent_of_the_conductivity": 46.8, "part_of_the_mean_Hall_coefficient_1e-10_m3_C": -5.16}, {"percent_of_the_conductivity": 21.4, "part_of_the_mean_Hall_coefficient_1e-10_m3_C": -0.706}]}, "magnetoresistance": {"about": "The rise of the resistivity in a field, in % and to no finer than 0.001, for equal paths. It depends only on the field times the path. A mean is over fields and currents along x, y and z. These values have no lab check.", "transverse_mean": {"r²SCAN": {"100 T nm": 2.2, "1000 T nm": 48.0}, "PBEsol": {"100 T nm": 2.1, "1000 T nm": 50.0}, "LAK": {"100 T nm": 2.2, "1000 T nm": 46.0}, "HSE06": {"100 T nm": 2.2, "1000 T nm": 44.0}, "r²SCAN with spin–orbit coupling": {"100 T nm": 2.0, "1000 T nm": 48.0}}, "longitudinal_mean": {"r²SCAN": {"100 T nm": 0.62, "1000 T nm": 12.0}, "PBEsol": {"100 T nm": 0.62, "1000 T nm": 12.0}, "LAK": {"100 T nm": 0.64, "1000 T nm": 12.0}, "HSE06": {"100 T nm": 0.59, "1000 T nm": 11.0}, "r²SCAN with spin–orbit coupling": {"100 T nm": 0.53, "1000 T nm": 12.0}}, "in_r²SCAN_at_100_T_nm": {"field along x": {"current along x": 0.47, "current along y": 1.9, "current along z": 3.5}, "field along y": {"current along x": 1.9, "current along y": 0.47, "current along z": 3.5}, "field along z": {"current along x": 1.1, "current along y": 1.1, "current along z": 0.93}}}, "Fermi_surface": {"r²SCAN": {"rho_lambda_1e-16_ohm_m2": {"along a": 16.0, "along c": 24.3, "mean": 18.0}, "mean_speed_1e5_m_s": 8.27, "ballistic_conductance_1e15_S_m2": {"(001)": 0.334, "(100)": 0.427, "(110)": 0.463, "(101)": 0.415, "(111)": 0.446}}, "PBEsol": {"rho_lambda_1e-16_ohm_m2": {"along a": 15.6, "along c": 23.5, "mean": 17.6}, "mean_speed_1e5_m_s": 7.78, "ballistic_conductance_1e15_S_m2": {"(001)": 0.345, "(100)": 0.439, "(110)": 0.473, "(101)": 0.425, "(111)": 0.456}}, "LAK": {"rho_lambda_1e-16_ohm_m2": {"along a": 16.6, "along c": 26.2, "mean": 18.9}, "mean_speed_1e5_m_s": 8.34, "ballistic_conductance_1e15_S_m2": {"(001)": 0.309, "(100)": 0.405, "(110)": 0.443, "(101)": 0.398, "(111)": 0.427}}, "HSE06": {"rho_lambda_1e-16_ohm_m2": {"along a": 17.0, "along c": 26.2, "mean": 19.2}, "mean_speed_1e5_m_s": 9.4, "ballistic_conductance_1e15_S_m2": {"(001)": 0.31, "(100)": 0.4, "(110)": 0.434, "(101)": 0.393, "(111)": 0.418}}, "r²SCAN with spin–orbit coupling": {"rho_lambda_1e-16_ohm_m2": {"along a": 16.6, "along c": 26.5, "mean": 19.0}, "mean_speed_1e5_m_s": 7.77, "ballistic_conductance_1e15_S_m2": {"(001)": 0.305, "(100)": 0.408, "(110)": 0.444, "(101)": 0.395, "(111)": 0.427}}}, "at_0_K": {"Hall_coefficient_1e-10_m3_C": {"r²SCAN": {"equal_mean_free_paths": {"field along a": 0.93, "field along c": -5.34, "mean": -1.16}, "equal_relaxation_times": {"field along a": 0.669, "field along c": -4.59, "mean": -1.08}}}, "largest_change_of_a_component_with_finer_meshes_and_sheets_in_r²SCAN": {"equal_mean_free_paths": {"1e-10_m3_C": 0.005, "percent_of_the_largest_component": 0.1}, "equal_relaxation_times": {"1e-10_m3_C": 0.004, "percent_of_the_largest_component": 0.1}}}, "copper_calculated_likewise": {"Hall_coefficient_at_295_K_1e-10_m3_C": {"with_the_phonons'_scattering": {"r²SCAN": -0.399, "PBEsol": -0.389, "RPBE": -0.477}, "equal_mean_free_paths": {"r²SCAN": -0.357, "PBEsol": -0.358, "LAK": -0.35, "HSE06": -0.375}, "equal_relaxation_times": {"r²SCAN": -0.452, "PBEsol": -0.453, "LAK": -0.444, "HSE06": -0.472}}, "transverse_magnetoresistance_at_100_T_nm_percent": {"r²SCAN": 0.027, "PBEsol": 0.027, "LAK": 0.027, "HSE06": 0.028}}, "structure_in_r²SCAN": {"conventional_cell": {"lengths_A": [4.7157, 4.7157, 7.626], "angles_deg": [90.0, 90.0, 90.0]}, "primitive_vectors_A": [[4.7157, 0.0, 0.0], [0.0, 4.7157, 0.0], [0.0, 0.0, 7.626]], "fractional_sites": [["La", 0.0, 0.0, 0.0], ["Ir", 0.0, 0.0, 0.5], ["In", 0.5, 0.5, 0.0], ["In", 0.0, 0.5, 0.3076], ["In", 0.5, 0.0, 0.3076], ["In", 0.0, 0.5, 0.6924], ["In", 0.5, 0.0, 0.6924]]}, "notes_on_the_results": {"doubts": ["In r²SCAN its bands' parts of the mean Hall coefficient for equal paths nearly cancel, so unequal scattering could change even its sign."]}, "run_times": ["r²SCAN relaxation of the crystal, with a search for lower electronic states, in our DFT code (7 atoms): 163 s on 32 vCPUs (Intel Xeon).", "r²SCAN Fermi sheets at 295 K, with their orbits in a magnetic field, in our DFT code (7 atoms): 162 s on 16 vCPUs (Intel Xeon).", "r²SCAN Fermi sheets at 0 K, with their orbits in a magnetic field, in our DFT code, 2 runs (7 atoms): 36 to 45 s each on 16 vCPUs (Intel Xeon).", "PBEsol Fermi sheets at 295 K, with their orbits in a magnetic field, in our DFT code (7 atoms): 110 s on 16 vCPUs (Intel Xeon).", "LAK Fermi sheets at 295 K, with their orbits in a magnetic field, in our DFT code (7 atoms): 136 s on 16 vCPUs (Intel Xeon).", "HSE06 Fermi sheets at 295 K, with their orbits in a magnetic field, in our DFT code (7 atoms): 96 s on 16 vCPUs (AMD EPYC).", "r²SCAN with spin–orbit coupling Fermi sheets at 295 K, with their orbits in a magnetic field, in our DFT code (7 atoms): 95 s on 16 vCPUs (AMD EPYC)."]}